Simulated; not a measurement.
{"formula": "ZrFe3Co3Ga6", "space_group": "P-1", "property": "altermagnetism and spin splitting", "method": {"name": "r²SCAN", "program": "dft", "known_error": "Its classing of a given order agreed with a second analysis for all 137 antiferromagnets in our tests, so it is as sure as the calculated order and structure."}, "notes": ["These values belong to the calculated collinear order, which may well not be the real one, and another order would have others.", "The remaining notes are on the crystal's structure and ground state.", "r²SCAN puts the magnetic metals Cr, Fe and Co too low in energy beside many of their compounds, so one that has been made can seem unstable, most of all where that element is among its competing phases.", "r²SCAN can give a metal moments that are too large, or that the real one lacks, and can choose the wrong order."], "caution": "The crystal's structure or ground state is in some doubt; see the notes after the results.", "values": {"is_altermagnet": false, "largest_spin_moment_within_a_sphere_μB": 2.64}, "structure": {"cell": {"a": 4.976, "b": 6.463, "c": 6.462, "alpha": 80.62, "beta": 67.33, "gamma": 67.47}, "sites": [["Zr", "1a", 0, 0, 0], ["Fe", "1c", 0, 0.5, 0], ["Fe", "1e", 0.5, 0.5, 0], ["Fe", "1f", 0.5, 0, 0.5], ["Co", "1b", 0, 0, 0.5], ["Co", "2i", 0.4977, 0.2426, 0.7591], ["Ga", "2i", 0.0013, 0.6612, 0.3432], ["Ga", "2i", 0.3207, 0.1787, 0.1797], ["Ga", "2i", 0.3421, 0.6581, 0.6569]], "relaxed_in": "r²SCAN", "starting_structure": "a calculated one from the Materials Project"}, "ground_state": {"method": "r²SCAN", "program": "dft", "energy_above_hull_meV_per_atom": 36, "magnetic_order": "antiferromagnetic", "kind_of_order_is_decided_in_this_method": false}, "notes_on_the_results": {"notes": ["In the calculated order, spins are parallel out to 2.49 Å, and opposed in all of the Co2–Co2 pairs at 4.04 Å and in all of the Co1–Fe1 pairs at 4.18 Å. An element's sites are numbered as they come in the structure. The real crystal's pattern can be another.", "It isn't an altermagnet, since a translation takes one spin's atoms to the other's, which makes the two spins' bands the same at every k-point. None of the orders that were searched is one.", "The remaining notes are on the crystal's structure and ground state.", "The magnetic order is undecided, since the lowest states are too close to rank with confidence."]}}